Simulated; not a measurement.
{"material": "amorphous SiO₂/largely crystalline HfO₂ with an oxide layer of 50% Al and 50% Eu", "family": "dipole layers between amorphous silica and largely crystalline hafnia", "design": {"dopant": "Eu", "codopant": "Al", "share": 50}, "added_cations_1e14_per_cm2": {"Al": 3.63, "Eu": 3.63}, "method": "Learned potentials made this structure. NEP89 quenched the two films, and PET-MAD relaxed them, and then, with every mass set to 25 u, melted the middle of the stack at 5000 K, held it at 3200 K for 4.5 ps, cooled it to 1400 K in 9 ps and then to 100 K, and relaxed it. r²SCAN in VASP at 420 eV (PAW, Γ point, dipole correction) then relaxed it for up to 12 steps, towards 0.12 eV/Å. Atoms tagged 0 stayed where the potentials put them, and those tagged 2 moved as one body. A threshold shift is the vacuum step of a blank, which is the same stack with a layer of HfO₂, less this stack's. The learned potential is poor for open 4f shells, so it melted Y in place of Eu, and only the DFT relaxation tells the two apart. There Eu is trivalent, with its 4f electrons held in the core, so their levels are left out of the gap. Our DFT code has no PAW file of Eu, Gd or Yb with 4f in the core, so VASP calculated these cells. The undoped ones are our DFT code's.", "check_against_measurements": "This method missed its check: for six elements, differences between mean shifts were 0.32 V off, where 0.25 was allowed and predicting no change gives 0.44. That supports a large change's direction, and not its size. The other quantities are unchecked. Measured with Al alone, in other stacks: +40 mV for each 10¹⁴/cm² (Suarez-Segovia et al., IEEE Electron Device Letters), and +0.12 V for 0.56 nm of its oxide (Zheng et al., IEEE Transactions on Electron Devices, 2022). No measured shift was compared for Eu.", "limits": "There is no silicon channel, gate metal or fixed charge, and the layer was put at the interface by hand. The potentials have no explicit long-range electrostatics. PET-MAD's energies favour large dipoles more than r²SCAN's do, so it probably exaggerates differences between layers. The slab's free faces can set its gap. The melt's height is fixed by an assumed volume for each oxide, which the added thickness mostly repeats.", "note": "This is one small glass. Its step scatters from glass to glass by 0.6 to 1.2 V, depending on the layer, so only the mean of many is a prediction. A state's shares are of its weight inside VASP's PAW spheres, and another division would give other shares.", "zero_of_the_shifts": "The blank only adds HfO₂ to HfO₂, which should shift nothing, yet its vacuum step lies 0.26 ± 0.05 V from that of the stack with no layer, for an unknown cause. So the zero of these shifts is unsure by about that much, and those from the blank were mostly more negative than the measured ones. This layer's mean shift is negative from the blank and positive from the stack with no layer, so the calculation doesn't show which way it moves a threshold.", "threshold_shift_of_all_cells_V": {"mean": -0.202, "standard_error": 0.072, "cells": 128, "mean_from_the_stack_with_no_layer": 0.062}, "r2SCAN": {"vacuum_step_hafnia_less_silica_eV": -0.224, "slab_gap_eV": 4.041, "highest_filled_state_shares": {"Si": 0.0, "O": 0.9, "Hf": 0.01, "Al": 0.0, "Eu": 0.08}, "lowest_empty_state_shares": {"Si": 0.19, "O": 0.41, "Hf": 0.09, "Al": 0.01, "Eu": 0.3}, "threshold_shift_V": -1.392, "largest_force_left_eV_per_angstrom": 0.468, "dopants": {"Al": {"effective_coordination_number": 4.13, "oxygen_bond_angstrom": 1.781, "share_of_its_oxygens_on_Si": 0.21, "share_of_its_oxygens_on_Hf": 0.86}, "Eu": {"effective_coordination_number": 4.78, "oxygen_bond_angstrom": 2.277, "share_of_its_oxygens_on_Si": 0.29, "share_of_its_oxygens_on_Hf": 0.64}}, "Si_O_Si_bridges": 44, "oxygens_on_one_Si": 8, "O_O_bonds": 0}, "structure_from_the_learned_potentials": {"cell_angstrom": [10.5, 10.5, 29.0], "elements": "Si O Si O O O O O O Si O O O O Si Si O Si O Si O O O O Si O Si Si O O Si O O Si Si Si O O O Si O Si O O O Si Si Si Si O O O O O O O O O O O Si Si O O Si O O Si O O O O Hf O O O O O O O O O O O Hf Hf Hf O Hf O O O O O Hf Hf O O Hf O Hf O O O Hf O O O O Hf Hf O O Hf O O O O Hf Hf O O Hf Hf O O Hf O O Hf O O O Hf Hf O O O Hf O Hf O Hf O O Al O O Eu O Al Eu O Eu O O O O O O Eu Al Al O", "tags": "11101010110010101110000110000110000010011010110111100110111000100001110011112122211211121222111221212222121122212221211121121112211112211221222211111111111111111111", "positions_angstrom": [[6.857, 8.011, 9.963], [10.272, 1.553, 10.424], [1.35, 8.373, 10.791], [9.895, 1.526, 6.195], [6.122, 3.335, 12.518], [2.95, 8.216, 5.472], [4.782, 4.522, 16.63], [3.954, 6.67, 8.897], [8.794, 2.691, 12.225], [10.275, 2.65, 11.636], [7.539, 0.433, 5.426], [5.524, 9.154, 5.398], [1.5, 6.807, 11.596], [8.316, 4.594, 7.838], [7.917, 10.05, 17.33], [4.426, 3.384, 8.72], [2.981, 0.444, 12.806], [7.079, 5.115, 8.789], [2.226, 1.95, 10.502], [0.412, 2.685, 6.738], [1.203, 8.597, 7.384], [1.874, 0.763, 8.362], [1.94, 2.366, 6.321], [6.948, 6.781, 8.837], [8.07, 5.845, 11.423], [10.326, 4.081, 6.173], [7.068, 9.426, 5.868], [8.041, 10.284, 8.467], [0.317, 2.795, 8.366], [5.331, 8.518, 10.076], [2.444, 1.771, 12.106], [9.375, 7.399, 7.418], [2.1, 6.208, 6.967], [9.219, 7.242, 5.8], [4.06, 9.236, 6.127], [2.875, 1.327, 7.172], [0.17, 8.148, 9.7], [3.12, 4.274, 8.392], [8.546, 5.795, 5.475], [7.637, 3.497, 13.081], [4.437, 6.533, 14.641], [1.636, 7.568, 6.194], [1.769, 4.87, 13.957], [5.764, 4.244, 8.367], [7.425, 4.796, 10.35], [4.687, 3.725, 11.827], [8.265, 1.59, 6.303], [4.05, 8.267, 9.146], [0.562, 5.643, 10.771], [4.66, 3.152, 10.304], [7.708, 9.439, 9.845], [0.289, 7.352, 5.268], [3.415, 0.221, 6.128], [7.303, 7.29, 11.373], [2.738, 8.689, 9.999], [9.588, 9.929, 8.132], [8.063, 5.076, 12.848], [3.519, 2.878, 12.584], [0.904, 2.154, 12.75], [7.849, 1.303, 7.882], [10.303, 8.498, 8.181], [2.657, 5.803, 8.441], [1.312, 5.743, 9.354], [7.112, 9.356, 7.5], [8.732, 4.411, 6.294], [4.313, 8.902, 7.678], [8.168, 8.371, 5.266], [1.039, 1.73, 9.388], [0.891, 9.443, 11.824], [9.566, 6.185, 10.928], [4.19, 2.051, 7.818], [7.878, 3.098, 5.802], [3.63, 0.656, 14.752], [0.235, 4.73, 16.289], [3.168, 3.724, 19.879], [4.274, 2.309, 18.042], [0.772, 4.382, 23.733], [6.073, 3.768, 19.408], [4.273, 4.382, 23.733], [0.773, 9.631, 23.733], [9.525, 1.973, 21.724], [4.309, 0.806, 20.053], [9.156, 0.252, 18.084], [7.773, 9.63, 23.732], [5.94, 6.141, 16.031], [4.36, 4.692, 18.693], [6.149, 7.452, 19.68], [4.274, 9.631, 23.733], [2.448, 7.277, 19.566], [6.024, 9.948, 21.913], [6.022, 1.975, 21.724], [9.524, 9.948, 21.912], [7.764, 5.956, 20.081], [4.342, 8.443, 18.958], [2.948, 6.167, 13.31], [2.522, 8.48, 23.304], [4.27, 7.191, 23.671], [2.529, 5.822, 18.147], [9.524, 3.231, 23.306], [9.441, 3.597, 18.967], [4.274, 5.816, 22.203], [7.775, 4.381, 23.734], [7.776, 7.189, 23.674], [4.275, 1.941, 23.68], [9.556, 7.457, 19.619], [2.523, 4.7, 21.915], [0.829, 8.358, 19.232], [3.136, 2.594, 15.379], [9.524, 4.695, 21.911], [6.024, 3.23, 23.307], [9.524, 8.48, 23.304], [7.756, 1.076, 20.108], [0.773, 7.189, 23.677], [4.275, 0.569, 22.208], [2.518, 7.226, 21.72], [4.32, 6.158, 20.133], [0.774, 1.94, 23.679], [0.774, 5.931, 20.071], [7.719, 4.576, 18.41], [9.585, 1.628, 19.447], [2.525, 1.978, 21.725], [6.024, 6.138, 18.163], [0.679, 4.702, 18.217], [2.523, 3.232, 23.308], [7.806, 0.337, 15.849], [0.851, 0.936, 20.07], [2.636, 1.945, 19.501], [6.025, 4.698, 21.915], [6.024, 7.224, 21.721], [6.003, 1.729, 19.313], [1.344, 2.805, 18.104], [9.504, 6.173, 18.082], [7.211, 2.531, 17.575], [7.775, 0.566, 22.206], [0.773, 5.818, 22.204], [7.805, 2.973, 14.581], [7.661, 5.078, 16.505], [7.773, 1.939, 23.675], [0.775, 0.568, 22.207], [5.425, 8.092, 16.375], [7.776, 5.815, 22.204], [9.527, 7.223, 21.722], [6.023, 8.481, 23.303], [2.524, 9.952, 21.916], [5.446, 1.711, 15.48], [4.852, 9.341, 17.513], [3.616, 9.792, 16.32], [7.827, 8.498, 19.58], [7.33, 8.954, 14.645], [0.427, 4.093, 11.207], [4.15, 8.348, 15.022], [1.143, 3.063, 15.072], [1.553, 0.69, 15.02], [0.854, 9.458, 13.944], [9.549, 8.392, 14.486], [2.542, 8.073, 14.171], [4.238, 5.265, 12.01], [6.328, 10.327, 17.97], [8.122, 8.529, 16.824], [5.092, 9.6, 14.177], [9.219, 6.57, 15.834], [7.151, 1.98, 15.871], [4.485, 2.846, 16.387], [7.276, 6.854, 14.755]]}, "structure_after_r2SCAN": {"cell_angstrom": [10.5, 10.5, 29.0], "elements": "Si O Si O O O O O O Si O O O O Si Si O Si O Si O O O O Si O Si Si O O Si O O Si Si Si O O O Si O Si O O O Si Si Si Si O O O O O O O O O O O Si Si O O Si O O Si O O O O Hf O O O O O O O O O O O Hf Hf Hf O Hf O O O O O Hf Hf O O Hf O Hf O O O Hf O O O O Hf Hf O O Hf O O O O Hf Hf O O Hf Hf O O Hf O O Hf O O O Hf Hf O O O Hf O Hf O Hf O O Al O O Eu O Al Eu O Eu O O O O O O Eu Al Al O", "tags": "11101010110010101110000110000110000010011010110111100110111000100001110011112122211211121222111221212222121122212221211121121112211112211221222211111111111111111111", "positions_angstrom": [[6.856, 8.016, 9.952], [10.239, 1.577, 10.417], [1.339, 8.387, 10.782], [9.895, 1.526, 6.195], [6.105, 3.35, 12.516], [2.95, 8.216, 5.472], [4.72, 4.642, 16.586], [3.954, 6.67, 8.897], [8.774, 2.713, 12.244], [10.256, 2.663, 11.646], [7.539, 0.433, 5.426], [5.524, 9.154, 5.398], [1.488, 6.841, 11.603], [8.316, 4.594, 7.838], [7.872, 10.128, 17.319], [4.426, 3.384, 8.72], [2.886, 0.421, 12.867], [7.077, 5.117, 8.789], [2.202, 1.934, 10.522], [0.412, 2.685, 6.738], [1.203, 8.597, 7.384], [1.874, 0.763, 8.362], [1.94, 2.366, 6.321], [6.94, 6.785, 8.825], [8.067, 5.86, 11.427], [10.326, 4.081, 6.173], [7.068, 9.426, 5.868], [8.041, 10.284, 8.467], [0.317, 2.795, 8.366], [5.335, 8.537, 10.06], [2.405, 1.752, 12.134], [9.375, 7.399, 7.418], [2.1, 6.208, 6.967], [9.219, 7.242, 5.8], [4.06, 9.236, 6.127], [2.875, 1.327, 7.172], [0.168, 8.121, 9.684], [3.12, 4.274, 8.392], [8.546, 5.795, 5.475], [7.612, 3.527, 13.092], [4.437, 6.602, 14.599], [1.636, 7.568, 6.194], [1.75, 4.907, 13.97], [5.764, 4.244, 8.367], [7.435, 4.808, 10.347], [4.658, 3.717, 11.835], [8.265, 1.59, 6.303], [4.045, 8.268, 9.147], [0.566, 5.655, 10.791], [4.654, 3.151, 10.304], [7.704, 9.454, 9.847], [0.289, 7.352, 5.268], [3.415, 0.221, 6.128], [7.293, 7.3, 11.362], [2.735, 8.686, 9.994], [9.588, 9.929, 8.132], [8.043, 5.1, 12.852], [3.534, 2.813, 12.587], [0.869, 2.14, 12.752], [7.849, 1.303, 7.882], [10.303, 8.498, 8.181], [2.657, 5.803, 8.441], [1.332, 5.744, 9.379], [7.112, 9.356, 7.5], [8.732, 4.411, 6.294], [4.313, 8.902, 7.678], [8.168, 8.371, 5.266], [1.028, 1.726, 9.399], [0.86, 9.499, 11.753], [9.567, 6.195, 10.948], [4.19, 2.051, 7.818], [7.878, 3.098, 5.802], [3.601, 0.722, 14.794], [0.293, 4.822, 16.394], [2.534, 4.0, 19.456], [4.118, 2.544, 18.052], [0.744, 4.536, 23.662], [5.917, 3.896, 19.366], [4.246, 4.536, 23.662], [0.745, 9.785, 23.663], [9.497, 2.127, 21.653], [4.23, 1.007, 19.996], [9.122, 0.336, 18.052], [7.746, 9.784, 23.662], [5.917, 6.244, 16.015], [4.199, 4.828, 18.602], [6.124, 7.546, 19.625], [4.247, 9.785, 23.663], [2.415, 7.447, 19.498], [5.996, 10.102, 21.843], [5.994, 2.129, 21.653], [9.497, 10.102, 21.842], [7.689, 6.071, 20.04], [4.314, 8.552, 18.97], [2.913, 6.205, 13.333], [2.495, 8.634, 23.234], [4.242, 7.345, 23.6], [2.506, 6.09, 18.035], [9.497, 3.385, 23.235], [9.354, 3.751, 19.006], [4.246, 5.97, 22.132], [7.748, 4.535, 23.663], [7.748, 7.343, 23.603], [4.247, 2.095, 23.61], [9.544, 7.589, 19.569], [2.495, 4.854, 21.844], [0.783, 8.508, 19.18], [3.099, 2.67, 15.367], [9.497, 4.849, 21.84], [5.996, 3.384, 23.236], [9.497, 8.634, 23.234], [7.734, 1.246, 20.045], [0.746, 7.343, 23.607], [4.247, 0.723, 22.137], [2.49, 7.38, 21.649], [4.245, 6.215, 20.08], [0.747, 2.094, 23.609], [0.749, 6.101, 20.034], [7.631, 4.696, 18.427], [9.584, 1.758, 19.343], [2.498, 2.132, 21.655], [5.943, 6.226, 18.127], [0.665, 4.745, 18.317], [2.496, 3.386, 23.238], [7.782, 0.439, 15.843], [0.809, 1.02, 20.038], [2.494, 2.052, 19.431], [5.997, 4.852, 21.845], [5.997, 7.378, 21.651], [5.97, 1.873, 19.31], [0.974, 2.662, 18.025], [9.484, 6.254, 18.109], [7.158, 2.644, 17.59], [7.747, 0.72, 22.136], [0.745, 5.972, 22.133], [7.773, 3.035, 14.601], [7.621, 5.172, 16.521], [7.746, 2.093, 23.605], [0.747, 0.722, 22.136], [5.343, 8.162, 16.381], [7.748, 5.969, 22.134], [9.499, 7.377, 21.651], [5.996, 8.635, 23.233], [2.497, 10.106, 21.846], [5.403, 1.798, 15.533], [4.816, 9.433, 17.514], [3.581, 9.898, 16.346], [7.79, 8.581, 19.495], [7.318, 9.059, 14.548], [0.422, 4.102, 11.22], [4.108, 8.401, 15.015], [1.039, 3.045, 15.23], [1.555, 0.733, 15.106], [0.827, 9.54, 13.927], [9.51, 8.46, 14.418], [2.506, 8.101, 14.191], [4.174, 5.242, 12.022], [6.286, 10.421, 17.941], [8.079, 8.612, 16.79], [5.006, 9.684, 14.173], [9.251, 6.649, 15.832], [7.104, 2.061, 15.905], [4.425, 2.963, 16.377], [7.24, 6.939, 14.729]]}, "run_times": ["melt and quench of 2 cells with the learned potential PET-MAD, 64 runs (164 atoms): 2,429 to 6,359 s each on 4 vCPUs (AMD EPYC, Intel Xeon).", "r²SCAN relaxation in VASP, 128 runs (164 atoms): 1,006 to 4,947 s each on 16 vCPUs (AMD EPYC, Intel Xeon).", "HSE06 single point in VASP, 4 runs (164 atoms): 1,212 to 1,855 s each on 16 vCPUs (AMD EPYC)."]}